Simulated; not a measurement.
{"formula": "GeP2S6", "space_group": "R3", "property": "spin–orbit splittings at the band edges", "method": {"name": "r²SCAN with spin–orbit coupling", "program": "dft", "known_error": "In our tests on 11 semiconductors with no atom heavier than tellurium, r²SCAN's split-off energies were typically 5% under the measured ones (in Carrier and Wei, arXiv:cond-mat/0403409), while its gaps are usually too narrow, and its spin splittings have had only one test against measurement (Sakano et al., arXiv:1205.3005)."}, "notes": ["The bands, and so the gap, were made self-consistent with spin–orbit coupling, with no atom moved.", "Coordinates of k are in the reciprocal axes of the conventional cell.", "The remaining notes are on the crystal's structure and ground state.", "The gap in r²SCAN+rVV10 is typically 20 to 30% too narrow, by our tests."], "values": {"r²SCAN_gap_without_the_coupling_eV": 1.18, "r²SCAN_gap_with_the_coupling_eV": 1.18, "valence_top_at": "near k = (0.69, −0.35, 0.1)", "conduction_bottom_at": "Γ", "valence_spin_splitting_meV": 8, "conduction_spin_splitting_meV": 0, "conduction_spin_splitting_coefficient_α_eV_Å": "under 0.05"}, "structure": {"cell": {"a": 5.881, "c": 19.144}, "sites": [["Ge", "3a", 0, 0, 0], ["P", "3a", 0, 0, 0.2755], ["P", "3a", 0, 0, 0.39], ["S", "9b", 0.0113, 0.3548, 0.7497], ["S", "9b", 0.0129, 0.6565, 0.5833]], "relaxed_in": "r²SCAN+rVV10", "starting_structure": "a calculated one from the Alexandria database"}, "ground_state": {"method": "r²SCAN+rVV10", "program": "dft", "energy_above_hull_meV_per_atom": 14, "magnetic_order": "none"}, "notes_on_the_results": {"notes": ["Without the coupling, neither edge is a threefold level that lies clear of the other bands, so no split-off energy is given.", "Spins at the valence edge: the band's two branches lie 7.6 meV apart. The edge is a valley away from the k-points at which time reversal makes them meet, so it has no linear coefficient.", "Spins at the conduction edge: the band's two branches lie within 1 meV of each other. Near Γ they have no splitting that is linear in k, or one with a coefficient under 0.05 eV Å. The fit gives about 0.025, which is too small to be resolved here."]}, "run_times": {"this_property": ["r²SCAN single point, 2 runs (9 atoms): 12 s (4×4×4 k-mesh) and 23 s (200 k-points) on 4 vCPUs (AMD EPYC).", "r²SCAN single point with band energies, 4 runs (9 atoms, 4×4×4 k-mesh): from 10 s (bands at 15 k-points) to 17 s (bands at 69 k-points) on 4 vCPUs (AMD EPYC), summing to 54 s.", "r²SCAN+SOC single point with band energies (9 atoms, 4×4×4 k-mesh, with a search for the band edges over many further k-points): 13 s on 16 vCPUs (AMD EPYC).", "Together these used 9.4 vCPU-minutes."]}}